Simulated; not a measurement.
{"material": "Ta₃Au on AlN(000-1)", "family": "contacts to nitride semiconductors", "design": {"semiconductor": "AlN", "face": "(000-1)", "contact": "Ta3Au"}, "name": "Ta₃Au on AlN(000-1)", "semiconductor": "AlN", "semiconductor_face": "(000-1)", "contact": "Ta3Au", "contact_structure": "relaxed from COD 1510309", "contact_space_group": "Pm-3n", "spin": "none, so any magnetic order is left out", "terminating_element": null, "segregated_element": null, "method": "Periodic cells of alternating semiconductor and contact, each with two interfaces and its own orientation of the contact, which takes the strain. The learned potential PET-MAD chose each cell's endings and arrangement. Our DFT code then relaxed all but the semiconductor's middle in r²SCAN (PAW, 480 eV). A barrier joins r²SCAN's Fermi level to the bulk's HSE06 band edges through the electrostatic potential in that middle, with spin–orbit coupling in the valence edge. It is the named face's, and the interface energy is the mean of that face's and the opposite one's. The interface energy is against the bulk semiconductor and the strained contact, whose strain energy is the learned potential's, at the chemical potentials given, which are in the middle of any range that is left free, and against the pure element for any added atoms. That with no reservoir has each cell at the potentials that favour it least, of those that the two crystals allow. A relaxation has settled once its forces are under 0.12 eV/Å and the next step promises under 0.03 eV, or once they are under 0.35 eV/Å and two steps have gained under 0.03 eV.", "check_against_measurements": {"summary": "This method failed its comparison with measurements on such contacts. Against published electron barriers of 13 contacts on GaN and AlN, it was 1.16 eV off (root mean square), though studies of n-type and p-type layers differ by more than that among themselves. Within one study, the difference between two contacts was 1.00 eV off, which is worse than the 0.42 eV of predicting none. AlGaN₂, BN, most compounds and interface energies are unchecked. That comparison came before the search was made to favour stoichiometric faces, and a rerun of most of its cases was still worse than predicting none. The calculated gaps of GaN and AlN are 3.15 and 5.61 eV, against a measured 3.43 (Liu et al., MRS Proceedings) and 6.02 (Physical Review B 82, 075208, 2010). So these values are this method's, and aren't known to be a real contact's.", "properties": {}}, "notes": ["with one cell, the barrier is that of the arrangement found, and another search could give a different one", "on this polar face the barrier is rough, as the potential's slope in the semiconductor's middle is followed in a straight line to the face", "every interface is clean and at 0 K; the search lets the outer 3 to 4 Å of each crystal mix, which for a reactive metal can take up most or all of the contact, as that may be only 11 Å thick", "the search is short and can miss the lowest arrangement, and the barriers have no image lowering or band bending", "the k-mesh is shifted to leave out the zone's centre, so states at a band's very edge aren't sampled; a negative barrier means that the Fermi level lies in the band, and its size is rough", "VASP supplied the band edges' small steps from the k-mesh to the true extrema, and the spin–orbit shift", "in choosing the cells, any more or less N than a stoichiometric face has was priced at whichever end of the semiconductor's range of chemical potentials favours it least", "the search could add or remove outer atoms, so the element that meets the contact needn't be the one that usually ends this face"], "electron_barrier_eV": 1.87, "hole_barrier_eV": 3.74, "hse06_band_gap_eV": 5.61, "interface_energy_J_per_m2": 2.17, "interface_energy_with_no_reservoir_J_per_m2": 2.19, "values_are": "means over the cells", "cells_without_a_result": 0, "barrier_standard_error_eV": 0.27, "barrier_standard_error_is": "from the 0.27 eV by which such a contact's cells usually scatter", "chemical_potentials_against_the_elements_eV": {"Al": -1.63, "N": -1.63, "Ta": -0.04, "Au": -0.12}, "cells": [{"contact_face": "(210)", "contact_strains_percent": [6.7, 3.3], "area_angstrom2": 66.8, "formula": "Al72Au13N72Ta35", "electron_barrier_eV": 1.87, "hole_barrier_eV": 3.74, "interface_energy_J_per_m2": 2.17, "rough_electron_barrier_at_the_opposite_face_eV": 2.77, "k_mesh": [6, 2, 1], "largest_force_eV_per_angstrom": 0.103, "relaxation_settled": true, "thickest_mixed_layer_angstrom": 0.0, "contact_atoms": 48, "contact_atoms_over_3.6_angstrom_from_the_semiconductors": 32, "structure_from_the_learned_potential": {"lattice_angstrom": [[4.659, 2.69, 0.0], [-6.212, 10.759, 0.0], [-3.588, 3.639, 36.077]], "species": ["Ta", "Ta", "Ta", "Ta", "Ta", "Au", "Ta", "Au", "Ta", "Ta", "Ta", "Ta", "Au", "Ta", "Au", "Au", "Al", "Al", "Al", "Al", "Al", "Al", "Al", "Al", "N", "N", "N", "N", "N", "N", "N", "N", "Al", "Al", "Al", "Al", "Al", "Al", "Al", "Al", "N", "N", "N", "N", "N", "N", "N", "N", "Al", "Al", "Al", "Al", "Al", "Al", "Al", "Al", "N", "N", "N", "N", "N", "N", "N", "N", "Al", "Al", "Al", "Al", "Al", "Al", "Al", "Al", "N", "N", "N", "N", "N", "N", "N", "N", "Al", "Al", "Al", "Al", "Al", "Al", "Al", "Al", "N", "N", "N", "N", "N", "N", "N", "N", "Al", "Al", "Al", "Al", "Al", "Al", "Al", "Al", "N", "N", "N", "N", "N", "N", "N", "N", "Al", "Al", "Al", "Al", "Al", "Al", "Al", "Al", "N", "N", "N", "N", "N", "N", "N", "N", "Al", "Al", "Al", "Al", "Al", "Al", "Al", "Al", "N", "N", "N", "N", "N", "N", "N", "N", "Al", "Al", "Al", "Al", "Al", "Al", "Al", "Al", "N", "N", "N", "N", "N", "N", "N", "N", "Ta", "Ta", "Ta", "Ta", "Ta", "Ta", "Au", "Au", "Ta", "Ta", "Ta", "Ta", "Au", "Ta", "Ta", "Au", "Ta", "Ta", "Ta", "Ta", "Au", "Ta", "Ta", "Au", "Ta", "Ta", "Ta", "Ta", "Au", "Ta", "Ta", "Au"], "cartesian_positions_angstrom": [[-3.812, 10.542, -15.545], [-1.314, 3.321, -15.058], [1.036, 4.697, -15.045], [3.706, 2.769, -15.023], [0.576, 8.187, -14.996], [-0.868, 10.763, -15.054], [-2.562, 8.273, -14.669], [1.073, 1.946, -13.957], [-1.579, 6.325, -13.111], [-5.049, 10.08, -13.069], [-2.707, 11.518, -12.999], [3.008, 3.919, -12.808], [1.388, 6.595, -12.798], [-0.024, 9.258, -12.695], [-0.16, 3.951, -12.451], [-2.813, 8.789, -12.112], [-1.601, 13.402, -10.427], [-3.071, 5.374, -10.388], [1.523, 2.679, -10.312], [-1.529, 2.76, -10.282], [-4.693, 8.129, -10.26], [0.061, 5.37, -10.244], [-3.15, 10.718, -10.193], [-1.535, 8.044, -10.118], [3.089, 3.613, -9.782], [0.036, 8.98, -9.734], [1.492, 0.886, -9.717], [-1.514, 6.236, -9.695], [1.577, 6.304, -9.662], [-1.604, 11.655, -9.649], [0.025, 3.588, -9.608], [-3.121, 8.94, -9.545], [3.105, 3.589, -7.79], [1.526, 0.895, -7.768], [0.021, 8.977, -7.752], [1.564, 6.285, -7.743], [-1.542, 6.254, -7.742], [-1.574, 11.664, -7.736], [0.011, 3.583, -7.708], [-3.116, 8.964, -7.665], [-1.529, 8.058, -7.197], [1.57, 2.685, -7.194], [-3.1, 5.387, -7.18], [-1.551, 2.681, -7.187], [4.642, 2.698, -7.188], [0.012, 5.384, -7.173], [-0.022, 10.752, -7.164], [-3.129, 10.77, -7.17], [-4.669, 8.066, -5.251], [-3.114, 10.767, -5.258], [1.557, 8.071, -5.26], [-1.543, 8.065, -5.263], [3.106, 5.373, -5.266], [0.006, 5.38, -5.258], [-0.006, 0.006, -5.269], [1.561, 2.687, -5.27], [-1.558, 11.66, -4.688], [1.546, 0.898, -4.687], [0.002, 8.962, -4.686], [-3.104, 8.963, -4.701], [1.557, 6.278, -4.69], [-1.55, 6.276, -4.69], [3.104, 3.586, -4.686], [0.003, 3.583, -4.698], [-1.553, 11.656, -2.781], [1.553, 0.897, -2.781], [0.0, 8.966, -2.781], [-3.106, 8.966, -2.781], [1.553, 6.276, -2.781], [-1.553, 6.276, -2.781], [3.106, 3.586, -2.781], [0.0, 3.586, -2.781], [-4.659, 8.069, -2.193], [-3.106, 10.759, -2.193], [1.553, 8.069, -2.193], [-1.553, 8.069, -2.193], [3.106, 5.38, -2.193], [0.0, 5.38, -2.193], [0.0, 0.0, -2.193], [1.553, 2.69, -2.193], [-4.659, 8.069, -0.294], [-3.106, 10.759, -0.294], [1.553, 8.069, -0.294], [-1.553, 8.069, -0.294], [3.106, 5.38, -0.294], [0.0, 5.38, -0.294], [0.0, 0.0, -0.294], [1.553, 2.69, -0.294], [-1.553, 11.656, 0.294], [1.553, 0.897, 0.294], [0.0, 8.966, 0.294], [-3.106, 8.966, 0.294], [1.553, 6.276, 0.294], [-1.553, 6.276, 0.294], [3.106, 3.586, 0.294], [0.0, 3.586, 0.294], [-1.553, 11.656, 2.193], [1.553, 0.897, 2.193], [0.0, 8.966, 2.193], [-3.106, 8.966, 2.193], [1.553, 6.276, 2.193], [-1.553, 6.276, 2.193], [3.106, 3.586, 2.193], [0.0, 3.586, 2.193], [-4.659, 8.069, 2.781], [-3.106, 10.759, 2.781], [1.553, 8.069, 2.781], [-1.553, 8.069, 2.781], [3.106, 5.38, 2.781], [0.0, 5.38, 2.781], [0.0, 0.0, 2.781], [1.553, 2.69, 2.781], [-4.656, 8.067, 4.674], [-3.102, 10.758, 4.67], [1.557, 8.073, 4.668], [-1.549, 8.068, 4.673], [3.103, 5.381, 4.666], [-0.002, 5.384, 4.674], [0.001, 0.001, 4.663], [1.552, 2.687, 4.66], [-1.55, 11.66, 5.285], [1.553, 0.895, 5.279], [0.006, 8.96, 5.299], [-3.103, 8.963, 5.292], [1.552, 6.283, 5.287], [-1.556, 6.28, 5.304], [3.101, 3.583, 5.273], [0.0, 3.584, 5.276], [3.092, 3.582, 7.143], [-0.0, 3.582, 7.148], [1.556, 0.899, 7.153], [-1.552, 11.668, 7.161], [1.548, 6.29, 7.165], [-3.103, 8.96, 7.171], [0.014, 8.95, 7.181], [-1.555, 6.282, 7.192], [3.097, 5.371, 7.758], [-3.096, 10.758, 7.771], [0.003, 5.371, 7.772], [-0.014, 10.744, 7.782], [-0.006, 0.028, 7.785], [1.547, 2.681, 7.792], [-1.547, 8.088, 7.825], [-3.089, 5.376, 7.86], [3.083, 5.359, 9.604], [-3.074, 10.751, 9.622], [-0.038, 10.692, 9.63], [0.007, 5.349, 9.628], [-0.031, 0.117, 9.65], [1.514, 2.677, 9.669], [-1.562, 8.102, 9.706], [-3.002, 5.365, 9.776], [-0.05, 3.553, 10.251], [-3.2, 8.945, 10.271], [-1.565, 11.761, 10.268], [-4.591, 11.622, 10.324], [-1.458, 6.341, 10.315], [1.546, 6.216, 10.347], [3.023, 3.594, 10.361], [0.086, 8.94, 10.433], [-4.811, 9.754, 11.856], [-3.199, 12.489, 12.017], [-0.114, 6.891, 12.032], [2.291, 5.064, 12.238], [-3.636, 7.273, 12.352], [-0.03, 3.789, 12.336], [-1.93, 9.774, 12.448], [0.106, 1.078, 13.282], [-2.352, 5.311, 13.779], [2.13, 2.907, 14.283], [-0.903, 8.117, 14.307], [-1.323, 11.702, 14.351], [0.586, 5.563, 14.521], [-3.716, 10.428, 14.424], [-1.208, 3.147, 14.952], [-3.644, 7.507, 15.348], [0.118, 1.082, 16.086], [-1.653, 9.429, 16.507], [-1.271, 6.093, 16.584], [1.053, 7.458, 16.592], [-3.101, 12.103, 16.622], [1.535, 3.906, 16.636], [-4.856, 9.696, 17.147], [-1.198, 3.292, 17.712], [-3.695, 7.589, 18.287], [0.777, 5.271, 18.775], [1.236, 1.808, 18.786], [3.557, 3.186, 18.793], [-0.772, 7.895, 18.795], [-2.26, 10.492, 18.887], [-2.465, 5.467, 19.308], [-4.919, 9.722, 20.035]]}, "structure_relaxed_in_r2scan": {"lattice_angstrom": [[4.659, 2.69, 0.0], [-6.212, 10.759, 0.0], [-3.786, 3.529, 36.217]], "species": ["Ta", "Ta", "Ta", "Ta", "Ta", "Au", "Ta", "Au", "Ta", "Ta", "Ta", "Ta", "Au", "Ta", "Au", "Au", "Al", "Al", "Al", "Al", "Al", "Al", "Al", "Al", "N", "N", "N", "N", "N", "N", "N", "N", "Al", "Al", "Al", "Al", "Al", "Al", "Al", "Al", "N", "N", "N", "N", "N", "N", "N", "N", "Al", "Al", "Al", "Al", "Al", "Al", "Al", "Al", "N", "N", "N", "N", "N", "N", "N", "N", "Al", "Al", "Al", "Al", "Al", "Al", "Al", "Al", "N", "N", "N", "N", "N", "N", "N", "N", "Al", "Al", "Al", "Al", "Al", "Al", "Al", "Al", "N", "N", "N", "N", "N", "N", "N", "N", "Al", "Al", "Al", "Al", "Al", "Al", "Al", "Al", "N", "N", "N", "N", "N", "N", "N", "N", "Al", "Al", "Al", "Al", "Al", "Al", "Al", "Al", "N", "N", "N", "N", "N", "N", "N", "N", "Al", "Al", "Al", "Al", "Al", "Al", "Al", "Al", "N", "N", "N", "N", "N", "N", "N", "N", "Al", "Al", "Al", "Al", "Al", "Al", "Al", "Al", "N", "N", "N", "N", "N", "N", "N", "N", "Ta", "Ta", "Ta", "Ta", "Ta", "Ta", "Au", "Au", "Ta", "Ta", "Ta", "Ta", "Au", "Ta", "Ta", "Au", "Ta", "Ta", "Ta", "Ta", "Au", "Ta", "Ta", "Au", "Ta", "Ta", "Ta", "Ta", "Au", "Ta", "Ta", "Au"], "cartesian_positions_angstrom": [[-3.741, 10.49, -15.664], [-1.218, 3.382, -15.079], [1.145, 4.754, -15.063], [3.876, 2.697, -15.056], [0.747, 8.123, -15.089], [-0.728, 10.717, -15.23], [-2.4, 8.294, -14.811], [1.23, 1.896, -14.009], [-1.278, 6.097, -13.522], [-4.981, 9.927, -13.089], [-2.61, 11.274, -13.126], [3.069, 4.009, -12.918], [1.497, 6.728, -12.73], [-0.107, 9.284, -12.868], [0.096, 3.88, -12.482], [-2.736, 8.425, -12.249], [-1.555, 13.389, -10.412], [-3.084, 5.366, -10.363], [1.504, 2.701, -10.336], [-1.541, 2.749, -10.29], [-4.68, 8.12, -10.312], [0.044, 5.368, -10.283], [-3.152, 10.735, -10.322], [-1.558, 8.054, -10.129], [3.1, 3.593, -9.789], [0.023, 8.974, -9.719], [1.511, 0.915, -9.71], [-1.528, 6.238, -9.679], [1.563, 6.285, -9.642], [-1.588, 11.64, -9.653], [-0.001, 3.594, -9.597], [-3.132, 8.972, -9.574], [3.106, 3.584, -7.822], [1.535, 0.9, -7.804], [0.012, 8.978, -7.776], [1.554, 6.278, -7.753], [-1.547, 6.254, -7.766], [-1.574, 11.655, -7.77], [0.003, 3.586, -7.727], [-3.126, 8.974, -7.713], [-1.544, 8.063, -7.189], [1.567, 2.69, -7.184], [-3.107, 5.384, -7.168], [-1.556, 2.675, -7.175], [4.647, 2.696, -7.188], [0.004, 5.382, -7.152], [-0.021, 10.752, -7.155], [-3.129, 10.772, -7.158], [-4.67, 8.067, -5.264], [-3.117, 10.768, -5.27], [1.551, 8.072, -5.269], [-1.55, 8.068, -5.279], [3.104, 5.37, -5.274], [0.0, 5.38, -5.263], [-0.006, 0.005, -5.286], [1.559, 2.687, -5.282], [-1.559, 11.661, -4.677], [1.544, 0.899, -4.676], [-0.003, 8.963, -4.675], [-3.107, 8.965, -4.685], [1.555, 6.277, -4.677], [-1.554, 6.278, -4.677], [3.103, 3.584, -4.675], [0.0, 3.582, -4.683], [-1.553, 11.656, -2.781], [1.553, 0.897, -2.781], [0.0, 8.966, -2.781], [-3.106, 8.966, -2.781], [1.553, 6.276, -2.781], [-1.553, 6.276, -2.781], [3.106, 3.586, -2.781], [0.0, 3.586, -2.781], [-4.659, 8.069, -2.193], [-3.106, 10.759, -2.193], [1.553, 8.069, -2.193], [-1.553, 8.069, -2.193], [3.106, 5.38, -2.193], [0.0, 5.38, -2.193], [0.0, 0.0, -2.193], [1.553, 2.69, -2.193], [-4.659, 8.069, -0.294], [-3.106, 10.759, -0.294], [1.553, 8.069, -0.294], [-1.553, 8.069, -0.294], [3.106, 5.38, -0.294], [0.0, 5.38, -0.294], [0.0, 0.0, -0.294], [1.553, 2.69, -0.294], [-1.553, 11.656, 0.294], [1.553, 0.897, 0.294], [0.0, 8.966, 0.294], [-3.106, 8.966, 0.294], [1.553, 6.276, 0.294], [-1.553, 6.276, 0.294], [3.106, 3.586, 0.294], [0.0, 3.586, 0.294], [-1.553, 11.656, 2.193], [1.553, 0.897, 2.193], [0.0, 8.966, 2.193], [-3.106, 8.966, 2.193], [1.553, 6.276, 2.193], [-1.553, 6.276, 2.193], [3.106, 3.586, 2.193], [0.0, 3.586, 2.193], [-4.659, 8.069, 2.781], [-3.106, 10.759, 2.781], [1.553, 8.069, 2.781], [-1.553, 8.069, 2.781], [3.106, 5.38, 2.781], [0.0, 5.38, 2.781], [0.0, 0.0, 2.781], [1.553, 2.69, 2.781], [-4.65, 8.069, 4.685], [-3.099, 10.757, 4.68], [1.559, 8.076, 4.68], [-1.547, 8.069, 4.686], [3.103, 5.386, 4.674], [-0.002, 5.39, 4.686], [0.003, 0.003, 4.667], [1.552, 2.691, 4.667], [-1.545, 11.666, 5.264], [1.556, 0.899, 5.259], [0.01, 8.963, 5.286], [-3.097, 8.965, 5.283], [1.555, 6.287, 5.278], [-1.555, 6.282, 5.3], [3.106, 3.587, 5.255], [0.002, 3.589, 5.258], [3.099, 3.587, 7.138], [0.002, 3.586, 7.145], [1.559, 0.902, 7.148], [-1.545, 11.676, 7.156], [1.553, 6.295, 7.179], [-3.088, 8.965, 7.19], [0.02, 8.951, 7.189], [-1.555, 6.287, 7.218], [3.108, 5.373, 7.727], [-3.091, 10.777, 7.724], [0.008, 5.37, 7.745], [-0.01, 10.754, 7.743], [-0.003, 0.034, 7.758], [1.552, 2.687, 7.742], [-1.531, 8.09, 7.811], [-3.091, 5.376, 7.848], [3.094, 5.349, 9.598], [-3.072, 10.76, 9.604], [-0.015, 10.728, 9.618], [0.034, 5.342, 9.627], [-0.028, 0.117, 9.653], [1.52, 2.665, 9.633], [-1.538, 8.128, 9.738], [-3.027, 5.347, 9.814], [-0.027, 3.538, 10.198], [-3.174, 8.983, 10.162], [-1.572, 11.767, 10.228], [-4.592, 11.629, 10.265], [-1.454, 6.331, 10.259], [1.572, 6.185, 10.294], [3.008, 3.578, 10.315], [0.092, 8.998, 10.397], [-4.868, 9.704, 11.862], [-3.228, 12.46, 12.006], [-0.448, 6.547, 12.153], [2.182, 4.93, 12.183], [-3.852, 7.144, 12.37], [-0.159, 3.658, 12.292], [-2.094, 9.623, 12.479], [0.015, 1.02, 13.299], [-2.527, 5.232, 13.767], [2.06, 2.861, 14.287], [-0.986, 8.016, 14.306], [-1.427, 11.63, 14.326], [0.466, 5.417, 14.537], [-3.848, 10.361, 14.422], [-1.334, 3.081, 14.98], [-3.728, 7.415, 15.395], [0.056, 0.993, 16.099], [-1.717, 9.313, 16.528], [-1.364, 5.978, 16.637], [0.954, 7.351, 16.634], [-3.157, 12.015, 16.602], [1.478, 3.795, 16.69], [-4.911, 9.603, 17.1], [-1.288, 3.153, 17.746], [-3.796, 7.5, 18.305], [0.638, 5.226, 18.765], [1.139, 1.729, 18.773], [3.494, 3.058, 18.82], [-0.891, 7.84, 18.886], [-2.336, 10.452, 18.857], [-2.572, 5.394, 19.365], [-4.987, 9.671, 19.898]]}}], "run_times": ["structure search with the learned potential PET-MAD (192 atoms): 788 s on 16 vCPUs (Intel Xeon).", "r²SCAN relaxation in our DFT code (192 atoms): 424 s on 16 vCPUs (AMD EPYC).", "r²SCAN single point in our DFT code (192 atoms): 860 s on 16 vCPUs (Intel Xeon)."]}